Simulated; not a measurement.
{"material": "amorphous La₄₁Zr₃₀Ta₂₉ oxide", "nominal_atomic_percent": {"La": 13.95, "O": 65.99, "Ta": 9.86, "Zr": 10.2}, "how_its_cells_were_made": "The learned potential PET-MAD-S 1.6 cooled 6 melts of about 100 atoms (starting temperature 4400 to 4500 K) at 96 to 99 K/ps, with its pressure corrected to DFT's, to 45% of their starting temperature, and then to 300 K in a few ps. VASP, in r²SCAN+rVV10 without spin, then relaxed each glass's atoms and volume at 0 K. Springs kept the hot anions from pairing. So fast a quench leaves more disorder than a real glass has, and the composition may really crystallise or unmix.", "cell": "Number 1 of 6. One cell's values scatter about the glass's.", "atoms_in_the_cell": {"La": 14, "O": 66, "Ta": 10, "Zr": 10}, "structure": {"method": "A learned potential's quench, last relaxed in r²SCAN+rVV10 by our DFT code.", "cubic_cell_side_angstrom": 11.107, "positions_angstrom": {"La": [[1.85, 0.18, 8.05], [4.88, 6.04, 4.1], [10.49, 2.93, 10.26], [4.3, 6.4, 8.05], [8.46, 4.71, 5.47], [6.25, 1.69, 10.59], [5.39, 5.37, 0.55], [5.21, 9.38, 2.54], [1.55, 4.13, 6.23], [10.65, 9.96, 4.61], [7.68, 8.33, 5.83], [7.01, 1.2, 4.18], [11.06, 2.17, 3.75], [2.72, 1.1, 0.78]], "O": [[6.3, 6.35, 9.71], [3.97, 8.21, 0.51], [0.82, 4.56, 3.89], [4.6, 2.82, 0.89], [6.41, 10.18, 5.33], [1.27, 0.31, 4.17], [5.08, 8.47, 8.88], [9.51, 7.86, 4.02], [7.7, 6.69, 7.63], [8.5, 2.97, 3.43], [7.62, 1.02, 6.69], [9.33, 0.84, 4.82], [0.63, 8.1, 0.12], [9.48, 1.28, 8.72], [4.75, 10.89, 0.7], [4.68, 7.62, 5.9], [5.07, 1.39, 5.67], [7.2, 6.44, 4.5], [1.74, 10.0, 1.57], [3.56, 5.22, 10.0], [4.45, 1.35, 3.19], [2.21, 6.47, 6.74], [2.84, 10.24, 9.97], [5.94, 7.05, 2.25], [9.14, 10.53, 10.64], [1.8, 3.44, 0.05], [0.57, 0.96, 10.99], [3.38, 7.78, 3.32], [7.72, 5.34, 1.28], [3.94, 3.74, 4.85], [5.99, 4.83, 7.28], [0.01, 5.38, 0.23], [9.16, 7.67, 0.89], [3.56, 3.98, 7.61], [5.81, 4.12, 2.86], [9.21, 8.25, 9.46], [2.19, 2.69, 2.61], [2.14, 1.83, 6.23], [1.06, 8.08, 4.8], [5.54, 10.97, 9.25], [6.53, 3.87, 9.92], [9.44, 5.44, 3.15], [7.56, 9.05, 2.77], [6.78, 9.12, 0.0], [1.07, 6.59, 2.28], [10.65, 3.35, 1.69], [3.35, 1.86, 9.6], [0.24, 9.98, 9.27], [10.75, 6.03, 6.02], [1.05, 3.48, 8.57], [7.25, 0.37, 1.67], [3.65, 10.07, 4.15], [6.69, 3.29, 5.4], [10.05, 8.69, 6.81], [7.48, 9.64, 7.91], [10.61, 0.14, 6.9], [5.6, 2.05, 7.97], [10.36, 3.04, 5.9], [0.25, 6.9, 8.82], [1.7, 9.04, 7.05], [8.4, 2.74, 0.44], [3.38, 4.99, 2.14], [9.98, 10.27, 1.98], [8.53, 3.64, 7.71], [9.03, 5.48, 9.79], [3.72, 10.58, 6.64]], "Ta": [[8.22, 10.0, 1.17], [0.5, 7.49, 7.09], [5.15, 3.19, 6.56], [4.53, 9.67, 10.31], [4.18, 3.21, 2.77], [10.3, 6.9, 10.57], [8.79, 3.89, 1.86], [7.52, 4.95, 8.72], [9.36, 1.65, 6.81], [2.71, 3.59, 9.46]], "Zr": [[3.21, 0.79, 4.86], [1.36, 4.58, 1.78], [5.79, 0.0, 7.15], [3.06, 8.68, 5.45], [2.24, 8.1, 1.57], [9.58, 10.16, 8.5], [11.07, 6.51, 3.99], [0.08, 10.17, 0.23], [7.2, 8.11, 9.31], [8.02, 6.99, 2.57]]}}, "density": {"method": "The volume that VASP's r²SCAN+rVV10 gave after the learned potential's quench.", "known_error": "It was 4% from the measured density (root mean square) in 45 oxide glasses and dense films.", "g_per_cm3": 6.94}, "thermal_conductivity": {"method": "Calculated by the harmonic theory of Allen and Feldman, in r²SCAN+rVV10 without spin, by our plane-wave PAW DFT code. That relaxed the cell's atoms again at its volume, to 0.003 eV/Å, and found its force constants by perturbation theory, at 500 eV and Γ. They were interpolated to 4×4×4 wavevectors, with the long-ranged forces of the Born charges. A mode's diffusivity sums its couplings to the others by the heat flux, and we gave that sum's delta function a Gaussian's standard deviation of 1 meV, which is four spacings of the lower half of the modes. The modes have Bose–Einstein statistics, and the structure is frozen at every temperature. Anharmonicity, the long free paths of sound waves, any electrons' heat and a film's interfaces are left out.", "known_error": "It usually reads low, and it failed its check on films. For about 55 bulk oxide glasses at room temperature, it gave a median 0.8 of the measured value, and 0.65 to 1.1 for eight in ten. About a quarter of those were measured as diffusivities, which we multiplied by our own heat capacities. For 19 oxide and nitride films the median was 0.8 too, but that range was 0.5 to 1.6, and it predicted the changes between one laboratory's films no better than assuming none. In–Zn and In–Ga–Zn oxides read 0.45 to 0.75, and no oxide of Hf or Zr could be checked. Other temperatures are nearly unchecked, and the cold values can be much lower still, as Si₃N₄'s was at 100 K.", "at_300_k_w_per_m_k": 0.801, "along_x_y_and_z_at_300_k_w_per_m_k": [0.778, 0.827, 0.798], "by_temperature_w_per_m_k": {"100 K": 0.408, "150 K": 0.561, "200 K": 0.671, "250 K": 0.748, "300 K": 0.801, "400 K": 0.866, "500 K": 0.901, "600 K": 0.922}}, "dielectric_response": {"method": "Perturbation theory in r²SCAN+rVV10 by our DFT code, on a shifted 2×2×2 mesh, with the ions' part from the harmonic modes at Γ. One soft mode can dominate that part in a cell.", "known_error": "These weren't themselves checked against measurements. In 356 oxide cells both constants were a median 2% above those of a method in VASP, whose static constant erred by about 25% against measured oxides. That one was 1.6 to 1.8 times too high for five of nine films with much La or Zr, and only 0.4 to 0.6 of the four highest measured constants, those of Nb₂O₅, SrTa₂O₆, LaLuO₃ and a bismuth borate.", "electronic_dielectric_constant": 4.55, "static_dielectric_constant": 24.9, "mean_born_charges_e": {"La": 4.34, "O": -2.58, "Ta": 5.83, "Zr": 5.09}}, "run_times": ["r²SCAN+rVV10 relaxation, perturbation theory with a field and Allen–Feldman sums in our DFT code (100 atoms): 658 s on 16 vCPUs (AMD EPYC)."]}